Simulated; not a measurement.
{"material": "amorphous SiO₂/largely crystalline HfO₂ with an oxide layer of 50% Gd and 50% Ta", "family": "dipole layers between amorphous silica and largely crystalline hafnia", "design": {"dopant": "Gd", "codopant": "Ta", "share": 50}, "added_cations_1e14_per_cm2": {"Gd": 3.63, "Ta": 3.63}, "method": "Learned potentials made this structure. NEP89 quenched the two films, and PET-MAD relaxed them, and then, with every mass set to 25 u, melted the middle of the stack at 5000 K, held it at 3200 K for 4.5 ps, cooled it to 1400 K in 9 ps and then to 100 K, and relaxed it. r²SCAN in VASP at 420 eV (PAW, Γ point, dipole correction) then relaxed it for up to 12 steps, towards 0.12 eV/Å. Atoms tagged 0 stayed where the potentials put them, and those tagged 2 moved as one body. A threshold shift is the vacuum step of a blank, which is the same stack with a layer of HfO₂, less this stack's. The learned potential is poor for open 4f shells, so it melted Y in place of Gd, and only the DFT relaxation tells the two apart. There Gd is trivalent, with its 4f electrons held in the core, so their levels are left out of the gap. Our DFT code has no PAW file of Eu, Gd or Yb with 4f in the core, so VASP calculated these cells. The undoped ones are our DFT code's.", "check_against_measurements": "This method missed its check: for six elements, differences between mean shifts were 0.32 V off, where 0.25 was allowed and predicting no change gives 0.44. That supports a large change's direction, and not its size. The other quantities are unchecked. Measured with Gd alone, in other stacks: about −0.35 V from a cap of unknown dose, though +0.11 V without the gate's silicon overlayer (Caraveo-Frescas et al., Applied Physics Letters, 2012).", "limits": "There is no silicon channel, gate metal or fixed charge, and the layer was put at the interface by hand. The potentials have no explicit long-range electrostatics. PET-MAD's energies favour large dipoles more than r²SCAN's do, so it probably exaggerates differences between layers. The slab's free faces can set its gap. The melt's height is fixed by an assumed volume for each oxide, which the added thickness mostly repeats.", "note": "This is one small glass. Its step scatters from glass to glass by 0.6 to 1.2 V, depending on the layer, so only the mean of many is a prediction. A state's shares are of its weight inside VASP's PAW spheres, and another division would give other shares.", "zero_of_the_shifts": "The blank only adds HfO₂ to HfO₂, which should shift nothing, yet its vacuum step lies 0.26 ± 0.05 V from that of the stack with no layer, for an unknown cause. So the zero of these shifts is unsure by about that much, and those from the blank were mostly more negative than the measured ones. This layer's mean shift is negative from the blank and positive from the stack with no layer, so the calculation doesn't show which way it moves a threshold.", "threshold_shift_of_all_cells_V": {"mean": -0.164, "standard_error": 0.07, "cells": 128, "mean_from_the_stack_with_no_layer": 0.1}, "r2SCAN": {"vacuum_step_hafnia_less_silica_eV": -1.256, "slab_gap_eV": 3.882, "highest_filled_state_shares": {"O": 0.98, "Si": 0.01, "Hf": 0.0, "Gd": 0.01, "Ta": 0.0}, "lowest_empty_state_shares": {"O": 0.14, "Si": 0.0, "Hf": 0.23, "Gd": 0.0, "Ta": 0.63}, "threshold_shift_V": 0.28, "largest_force_left_eV_per_angstrom": 0.094, "dopants": {"Gd": {"effective_coordination_number": 5.03, "oxygen_bond_angstrom": 2.288, "share_of_its_oxygens_on_Si": 0.26, "share_of_its_oxygens_on_Hf": 0.42}, "Ta": {"effective_coordination_number": 4.69, "oxygen_bond_angstrom": 1.928, "share_of_its_oxygens_on_Si": 0.16, "share_of_its_oxygens_on_Hf": 0.47}}, "Si_O_Si_bridges": 46, "oxygens_on_one_Si": 5, "O_O_bonds": 0}, "structure_from_the_learned_potentials": {"cell_angstrom": [10.5, 10.5, 30.0], "elements": "O O O O O O Si O Si Si Si O O O O O Si Si Si O O O O O O Si Si Si O O O Si O O O O Si O O O O Si O O O O Si Si O O Si Si O O Si O O O O O Si Si Si Si O O O Si O O O Si O O Hf O O Hf O Hf O O O Hf O Hf O O O O Hf O Hf Hf Hf Hf O O O O O O Hf O O O Hf O Hf O O O O Hf O O Hf Hf O O O Hf O O Hf O Hf O O O Hf Hf O O O Hf Hf O O O O Hf O O Gd Ta O Gd O O O Ta O O Gd O O O Ta O O O O O O Gd O Ta", "tags": "101110011011010001010010011000100001011110010000100011110011111001010101211122122221221112212111211211222111121122221212211221122111221221112221111111111111111111111111", "positions_angstrom": [[7.716, 2.377, 10.275], [5.072, 6.774, 6.69], [5.7, 6.063, 10.186], [8.324, 4.039, 12.072], [1.527, 7.98, 12.123], [7.881, 7.636, 6.353], [1.552, 8.604, 6.696], [5.443, 8.576, 10.875], [4.158, 5.488, 10.008], [4.148, 9.952, 6.528], [8.253, 9.305, 11.359], [3.239, 6.245, 11.083], [2.979, 3.093, 6.598], [3.612, 1.247, 14.436], [3.766, 5.393, 8.42], [9.77, 1.144, 8.785], [4.413, 2.364, 6.829], [5.558, 8.824, 12.487], [8.202, 1.289, 9.189], [4.147, 3.896, 10.263], [1.189, 4.68, 8.179], [5.832, 3.13, 6.521], [1.862, 10.43, 12.626], [2.469, 7.542, 7.56], [9.342, 5.638, 5.632], [1.575, 6.394, 11.66], [3.174, 10.352, 13.613], [9.357, 4.074, 6.079], [6.7, 7.83, 8.545], [0.802, 9.751, 7.559], [1.118, 6.547, 10.048], [0.252, 5.694, 9.04], [4.373, 0.968, 5.981], [9.897, 6.681, 8.04], [2.63, 5.498, 6.097], [7.885, 7.803, 10.798], [3.447, 0.871, 8.982], [7.39, 1.784, 13.152], [0.855, 9.891, 10.181], [5.629, 2.645, 11.878], [10.46, 5.903, 12.149], [7.42, 2.819, 6.801], [1.883, 1.278, 8.799], [3.06, 2.852, 12.392], [0.444, 3.66, 5.991], [4.423, 2.023, 8.417], [1.805, 4.212, 6.722], [0.62, 0.262, 8.798], [7.163, 9.422, 12.67], [3.784, 10.035, 8.121], [9.432, 7.019, 6.5], [6.34, 7.835, 6.967], [4.688, 10.207, 12.867], [9.752, 4.73, 9.926], [6.422, 7.516, 10.094], [0.459, 3.413, 11.956], [8.34, 2.939, 5.393], [7.462, 1.465, 7.734], [5.232, 7.571, 13.397], [3.814, 1.137, 10.565], [4.096, 2.624, 11.186], [9.83, 4.546, 11.541], [1.704, 3.624, 13.014], [3.541, 6.37, 7.145], [8.438, 3.956, 7.477], [7.981, 10.386, 10.131], [2.795, 9.296, 5.823], [7.372, 2.734, 11.826], [5.598, 9.187, 6.403], [9.728, 9.447, 12.048], [0.24, 7.899, 5.956], [0.874, 9.413, 11.748], [7.766, 3.125, 22.589], [2.781, 6.934, 15.767], [2.568, 6.559, 20.316], [6.407, 1.373, 20.768], [7.765, 10.126, 22.59], [3.927, 1.371, 23.086], [1.376, 2.987, 14.43], [1.262, 6.62, 24.181], [7.809, 1.373, 24.546], [10.294, 6.622, 22.788], [10.293, 3.122, 22.79], [7.335, 3.204, 20.481], [2.556, 4.871, 24.558], [1.262, 3.12, 24.182], [1.2, 8.672, 20.387], [3.107, 7.401, 18.448], [8.913, 1.357, 20.939], [7.809, 4.872, 24.544], [6.516, 3.119, 24.176], [3.768, 8.279, 20.858], [9.179, 4.871, 23.074], [2.557, 3.225, 20.212], [2.294, 5.594, 17.184], [7.612, 10.156, 20.454], [0.116, 1.37, 24.602], [0.575, 6.392, 19.722], [8.132, 4.891, 17.162], [5.369, 1.37, 24.607], [3.673, 10.138, 18.918], [6.201, 2.733, 18.57], [1.262, 10.119, 24.182], [0.115, 4.872, 24.604], [2.515, 6.624, 22.6], [6.278, 4.849, 20.586], [9.776, 4.917, 18.788], [8.822, 4.908, 20.824], [4.974, 1.302, 19.242], [10.292, 10.12, 22.791], [1.816, 10.453, 16.624], [3.793, 1.423, 20.947], [5.04, 10.12, 22.794], [6.516, 6.619, 24.175], [2.556, 1.374, 24.559], [5.369, 8.369, 24.607], [5.032, 8.512, 19.008], [9.179, 1.371, 23.074], [9.502, 10.12, 19.001], [2.514, 3.125, 22.599], [7.766, 6.624, 22.589], [7.336, 6.503, 20.51], [2.658, 4.931, 19.002], [2.557, 8.373, 24.556], [3.928, 8.37, 23.085], [8.985, 8.446, 20.914], [3.018, 8.748, 16.582], [5.369, 4.87, 24.607], [7.808, 8.372, 24.544], [1.341, 1.199, 20.383], [2.537, 10.143, 20.556], [10.218, 1.711, 19.413], [0.115, 8.369, 24.604], [5.04, 3.12, 22.794], [7.781, 8.006, 16.21], [6.516, 10.119, 24.176], [9.18, 8.37, 23.074], [0.341, 8.481, 17.607], [6.285, 10.205, 18.873], [6.138, 6.778, 18.643], [5.04, 6.619, 22.793], [3.927, 4.87, 23.086], [2.514, 10.126, 22.6], [3.494, 4.885, 21.097], [7.764, 9.889, 15.132], [10.368, 10.289, 16.884], [8.717, 3.071, 18.883], [2.232, 2.274, 16.249], [8.729, 6.802, 18.891], [0.594, 3.546, 19.755], [8.528, 0.67, 16.76], [5.454, 1.938, 13.969], [5.774, 5.931, 15.878], [3.341, 2.375, 18.547], [4.144, 5.832, 14.402], [5.311, 3.644, 14.404], [3.175, 4.276, 16.112], [3.073, 9.177, 14.648], [7.071, 6.478, 16.986], [0.29, 1.687, 17.458], [6.47, 8.392, 20.604], [9.934, 9.794, 15.183], [4.909, 8.776, 16.986], [0.43, 5.012, 17.211], [6.293, 1.249, 15.474], [7.545, 2.634, 16.944], [2.174, 5.242, 13.004], [10.183, 8.141, 19.383]]}, "structure_after_r2SCAN": {"cell_angstrom": [10.5, 10.5, 30.0], "elements": "O O O O O O Si O Si Si Si O O O O O Si Si Si O O O O O O Si Si Si O O O Si O O O O Si O O O O Si O O O O Si Si O O Si Si O O Si O O O O O Si Si Si Si O O O Si O O O Si O O Hf O O Hf O Hf O O O Hf O Hf O O O O Hf O Hf Hf Hf Hf O O O O O O Hf O O O Hf O Hf O O O O Hf O O Hf Hf O O O Hf O O Hf O Hf O O O Hf Hf O O O Hf Hf O O O O Hf O O Gd Ta O Gd O O O Ta O O Gd O O O Ta O O O O O O Gd O Ta", "tags": "101110011011010001010010011000100001011110010000100011110011111001010101211122122221221112212111211211222111121122221212211221122111221221112221111111111111111111111111", "positions_angstrom": [[7.72, 2.37, 10.275], [5.072, 6.774, 6.69], [5.677, 6.102, 10.204], [8.25, 4.098, 12.032], [1.483, 8.008, 12.122], [7.881, 7.636, 6.353], [1.552, 8.604, 6.696], [5.427, 8.68, 10.781], [4.137, 5.529, 10.014], [4.148, 9.952, 6.528], [8.24, 9.329, 11.307], [3.233, 6.3, 11.094], [2.979, 3.093, 6.598], [3.556, 1.349, 14.354], [3.766, 5.393, 8.42], [9.77, 1.144, 8.785], [4.413, 2.364, 6.829], [5.534, 8.967, 12.388], [8.202, 1.289, 9.189], [4.124, 3.935, 10.251], [1.189, 4.68, 8.179], [5.832, 3.13, 6.521], [1.823, 10.501, 12.556], [2.469, 7.542, 7.56], [9.342, 5.638, 5.632], [1.525, 6.422, 11.662], [3.148, 10.458, 13.518], [9.357, 4.074, 6.079], [6.7, 7.83, 8.545], [0.802, 9.751, 7.559], [1.119, 6.545, 10.044], [0.252, 5.694, 9.04], [4.373, 0.968, 5.981], [9.897, 6.681, 8.04], [2.63, 5.498, 6.097], [7.856, 7.811, 10.808], [3.447, 0.871, 8.982], [7.365, 1.829, 13.134], [0.849, 9.87, 10.154], [5.602, 2.667, 11.823], [10.375, 5.959, 12.116], [7.42, 2.819, 6.801], [1.883, 1.278, 8.799], [2.988, 2.893, 12.318], [0.444, 3.66, 5.991], [4.423, 2.023, 8.417], [1.805, 4.212, 6.722], [0.62, 0.262, 8.798], [7.133, 9.54, 12.566], [3.784, 10.035, 8.121], [9.432, 7.019, 6.5], [6.34, 7.835, 6.967], [4.675, 10.351, 12.778], [9.703, 4.767, 9.89], [6.398, 7.55, 10.088], [0.386, 3.458, 11.867], [8.34, 2.939, 5.393], [7.462, 1.465, 7.734], [5.229, 7.711, 13.286], [3.802, 1.151, 10.557], [4.059, 2.652, 11.147], [9.753, 4.603, 11.505], [1.626, 3.655, 12.928], [3.541, 6.37, 7.145], [8.438, 3.956, 7.477], [7.968, 10.374, 10.065], [2.795, 9.296, 5.823], [7.333, 2.766, 11.799], [5.598, 9.187, 6.403], [9.701, 9.484, 12.005], [0.24, 7.899, 5.956], [0.845, 9.44, 11.729], [7.762, 3.304, 22.353], [2.771, 7.075, 15.611], [2.56, 6.736, 20.1], [6.416, 1.54, 20.559], [7.762, 10.305, 22.354], [3.924, 1.55, 22.85], [1.268, 3.043, 14.339], [1.258, 6.799, 23.946], [7.806, 1.552, 24.31], [10.29, 6.801, 22.552], [10.289, 3.301, 22.554], [7.352, 3.366, 20.259], [2.553, 5.05, 24.322], [1.258, 3.299, 23.946], [1.24, 8.809, 20.161], [3.116, 7.56, 18.256], [8.915, 1.533, 20.718], [7.805, 5.052, 24.309], [6.513, 3.299, 23.94], [3.789, 8.459, 20.642], [9.176, 5.05, 22.838], [2.556, 3.401, 20.014], [2.288, 5.731, 16.998], [7.617, 10.33, 20.236], [0.112, 1.55, 24.366], [0.583, 6.546, 19.483], [8.173, 5.088, 16.994], [5.366, 1.549, 24.371], [3.696, 10.305, 18.706], [6.223, 2.9, 18.387], [1.259, 10.299, 23.946], [0.112, 5.051, 24.368], [2.512, 6.803, 22.364], [6.307, 5.014, 20.374], [9.791, 5.073, 18.585], [8.831, 5.085, 20.596], [4.993, 1.467, 19.046], [10.288, 10.299, 22.555], [1.823, 10.571, 16.439], [3.8, 1.58, 20.731], [5.036, 10.3, 22.558], [6.512, 6.799, 23.939], [2.553, 1.553, 24.323], [5.365, 8.549, 24.371], [5.058, 8.682, 18.816], [9.176, 1.55, 22.838], [9.495, 10.278, 18.791], [2.511, 3.304, 22.363], [7.763, 6.804, 22.353], [7.347, 6.667, 20.295], [2.64, 5.093, 18.811], [2.553, 8.552, 24.32], [3.925, 8.549, 22.849], [8.993, 8.624, 20.709], [3.025, 8.873, 16.441], [5.366, 5.05, 24.371], [7.805, 8.551, 24.308], [1.356, 1.34, 20.136], [2.548, 10.305, 20.334], [10.224, 1.88, 19.213], [0.111, 8.548, 24.368], [5.037, 3.3, 22.558], [7.828, 8.202, 16.066], [6.513, 10.298, 23.94], [9.176, 8.55, 22.838], [0.329, 8.626, 17.397], [6.298, 10.376, 18.668], [6.138, 6.943, 18.455], [5.037, 6.799, 22.557], [3.924, 5.049, 22.85], [2.511, 10.306, 22.364], [3.495, 5.066, 20.879], [7.762, 10.057, 14.93], [10.369, 10.436, 16.682], [8.738, 3.234, 18.675], [2.233, 2.413, 16.159], [8.733, 6.97, 18.683], [0.598, 3.692, 19.563], [8.565, 0.864, 16.545], [5.402, 2.014, 13.913], [5.83, 6.078, 15.681], [3.37, 2.551, 18.366], [4.145, 5.96, 14.238], [5.289, 3.743, 14.301], [3.195, 4.44, 15.937], [3.101, 9.251, 14.508], [7.1, 6.667, 16.808], [0.312, 1.821, 17.289], [6.497, 8.565, 20.381], [9.955, 9.956, 14.968], [4.925, 8.908, 16.804], [0.46, 5.058, 17.024], [6.213, 1.35, 15.435], [7.559, 2.854, 16.721], [2.082, 5.269, 12.917], [10.184, 8.302, 19.182]]}, "run_times": ["melt and quench of 2 cells with the learned potential PET-MAD, 64 runs (168 atoms): 2,312 to 5,656 s each on 4 vCPUs (AMD EPYC, Intel Xeon).", "r²SCAN relaxation in VASP, 128 runs (168 atoms): 1,260 to 5,704 s each on 16 vCPUs (AMD EPYC, Intel Xeon).", "HSE06 single point in VASP, 4 runs (168 atoms): 2,047 to 4,325 s each on 16 vCPUs (AMD EPYC)."]}